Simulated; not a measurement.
{"formula": "HgCdCl2", "space_group": "R-3m", "property": "relaxed structure and formation energy", "method": {"name": "r²SCAN+rVV10", "program": "our DFT code"}, "notes": ["A learned potential took the relaxation's first steps, and DFT finished it. No distortion of lower symmetry was looked for, except any that an order of spins or orbitals brings, so the crystal may be unstable against one.", "The values with spin–orbit coupling rest on a further run, with no atom moved. All the others leave it out. In our tests on six compounds, our DFT code and VASP differed by 0.01 eV per atom on average in the coupling's effect on the formation energy.", "The hull is built from a list of measured and predicted phases of these elements, in the same method. Most of those were relaxed by a learned potential and then loosely by DFT, which in a few left the potential's cell as it was.", "The formation energy is relative to solid Hg, hcp Cd and Cl₂ molecules.", "Our list of phases has no other structure of this formula, so none was compared.", "The gap of a halide in r²SCAN+rVV10 is typically 25 to 35% too narrow, by our tests."], "values": {"formation_energy_eV_per_atom": -0.964, "energy_above_hull_meV_per_atom": 108, "cohesive_energy_eV_per_atom": 2.14, "band_gap_eV": 1.48, "gap_is_direct": false, "least_direct_gap_eV": 2.61, "density_g_per_cm3": 5.16, "volume_Å3_per_atom": 30.87, "magnetic_order": "none", "formation_energy_with_spin_orbit_eV_per_atom": -0.94, "band_gap_with_spin_orbit_eV": 1.49, "least_direct_gap_with_spin_orbit_eV": 2.54, "dimensions_of_bonding": 3, "is_polar": false, "nearest_neighbours_Å": {"Cd–Cl": 2.62, "Hg–Cl": 3.57}, "neighbours": {"Hg": "2 Cl at 3.57 Å (180° apart) [12 more Cl at 5.18 Å]", "Cd": "6 Cl at 2.62 Å [CdCl₆ octahedron]", "Cl": "3 Cd at 2.62 Å and 1 Hg at 3.57 Å"}, "shortest_distances_of_other_pairs_Å": {"Hg–Hg": 3.76, "Cd–Cd": 3.76}, "lowest_mixture_of_other_formulas": [{"formula": "CdCl2", "space_group": "R-3m", "share_of_atoms": 0.75, "formation_energy_eV_per_atom": -1.429, "structure_is_from": "the Materials Project"}, {"formula": "Hg", "share_of_atoms": 0.25}], "energy_above_that_mixture_meV_per_atom": 108}, "structure": {"cell": {"a": 3.756, "c": 30.317}, "sites": [["Hg", "3a", 0, 0, 0], ["Cd", "3b", 0, 0, 0.5], ["Cl", "6c", 0, 0, 0.1179]], "relaxed_in": "r²SCAN+rVV10", "before_relaxation": {"source": "a calculated one from the Alexandria database", "space_group": "R-3m", "cell": {"a": 3.875, "c": 32.653}, "sites": [["Hg", "3a", 0, 0, 0], ["Cd", "3b", 0, 0, 0.5], ["Cl", "6c", 0, 0, 0.1221]]}}, "notes_on_the_results": {"notes": ["Through its 6 Cl, Cd shares edges with 6 Cd. That count leaves out Hg.", "The crystal's strongest bonds, judged by their lengths, formed layers before its relaxation, and now form a three-dimensional network. A bond that joins them, Hg–Cl, has shortened from 3.99 to 3.57 Å.", "No moments survive from a start with parallel spins.", "The band gap is indirect, from a point near k = (0.33, 0.33, 0) to the zone-boundary point k = (0, 0, 1.5). The least direct gap lies at the zone-boundary point k = (0.5, 0, 0.5). Here k is in the reciprocal axes of the conventional cell."], "on_the_method": {"known_error": "On compounds with a large volume per atom in our tests, it missed measured formation enthalpies by 0.06 eV per atom and volumes by 1.7% on average. Its competing phases and elements may have used any of our builds. Put on one zero, their energies agreed within 0.13 meV per atom in nine of ten, but about one magnetic run in fifty ended in another state."}}, "run_times": {"relaxation_and_ground_state": ["The learned potential PET-MAD, first guess at the structure, which DFT may not use (4 atoms): 15 s on 4 vCPUs (AMD EPYC).", "Our DFT code, r²SCAN+rVV10 single point, 2 runs (4 atoms): 4 s (100 k-points, spin-polarised) and 4 s (64 k-points) on 4 vCPUs (AMD EPYC).", "Our DFT code, r²SCAN+rVV10 relaxation, 2 runs (4 atoms): 5 s (432 k-points, 2 steps) and 7 s (100 k-points, 6 steps) on 4 vCPUs (AMD EPYC).", "Our DFT code, r²SCAN+rVV10 single point with band energies, 2 runs (4 atoms, 100 k-points): 4 s (bands at 62 k-points) and 6 s (bands at 46 k-points) on 4 vCPUs (AMD EPYC).", "Our DFT code, r²SCAN+rVV10+SOC single point with band energies (4 atoms, 64 k-points, bands at 10 k-points): 6 s on 4 vCPUs (AMD EPYC).", "Together these used 3.4 vCPU-minutes."]}}